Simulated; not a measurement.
{"formula": "Ca3MgO4", "space_group": "Cmmm", "property": "point defect", "of": {"defect": "interstitial H"}, "method": {"name": "DD-RSH-CAM supercell at one k-point, with the atoms held where r²SCAN left them after a search in PBEsol, and corrected for its size", "program": "VASP 6.6.1, with our DFT code for the band gap and the permittivities, and pydefect 0.10.1 for the correction", "known_error": "Hydrogen's levels were 0.13 eV from measured ones on average in eight semiconductors, though in wide gaps it came out deep where a shallow state is also seen."}, "notes": ["Charges from +1 to −1 were calculated, in a supercell of 72 atoms whose images lie 9.9 Å apart. There, at one mean-value k-point, away from Γ, VASP relaxed twelve defect structures with PBEsol, and then, with r²SCAN, the best at each charge that the defect held. A relaxation stops, often at its first step in the second functional, once it is predicted to gain under 4 meV more in the first or 8 meV in the second, and that gain is counted. One that runs out of steps may have up to 50 meV left. The size correction (after Kumagai and Oba) uses a static permittivity of 16.3 to 19.0 by axis.", "Only its likeliest places were calculated, so a lower one may have been missed. Only the nearest neighbours are listed, so longer bonds may be left out.", "In our tests on nine oxides of Zn, Cd or main-group metals, DD-RSH-CAM's gap was always wider than the measured one, by 0.7 eV on average. So this gap may be too wide, and levels may lie nearer one edge or both than is given.", "The remaining notes are on the crystal's structure and ground state.", "The gap in r²SCAN is typically 20 to 30% too narrow, by our tests."], "values": {"host_band_gap_eV": 7.31, "stable_charges": [1, -1], "transition_levels": [{"charges": "+1/-1", "above_valence_band_eV": 5.02, "below_conduction_band_eV": 2.29}]}, "structure": {"cell": {"a": 6.602, "b": 9.329, "c": 3.302}, "sites": [["Ca", "2a", 0, 0, 0], ["Ca", "4f", 0.25, 0.25, 0.5], ["Mg", "2b", 0.5, 0, 0], ["O", "4h", 0.2641, 0, 0.5], ["O", "4i", 0, 0.2577, 0]], "relaxed_in": "r²SCAN", "starting_structure": "a calculated one from the Alexandria database"}, "ground_state": {"method": "r²SCAN", "program": "our DFT code", "energy_above_hull_meV_per_atom": 85, "magnetic_order": "none"}, "notes_on_the_results": {"notes": ["VASP then ran DD-RSH-CAM on three of the defect's structures and on the perfect cell, with the atoms held. Those are the states that were stable in r²SCAN or might become so, and the hybrid hasn't tested any other charge. The valence-band top is the perfect cell's highest level, moved by r²SCAN's step from its k-point to the true top, and the gap of 7.3 eV is DD-RSH-CAM's by our DFT code. DD-RSH-CAM's share of exact exchange falls from 100% at short range to 29% at long range, which is the inverse of the crystal's electronic permittivity, and is half way between at 0.3 Å.", "As the Fermi level rises through the gap, the defect's charge goes from +1 to −1. (+1/−1) lies 5.02 eV above the valence-band top and 2.29 eV below the conduction-band bottom. It takes more than one electron at once (negative U), and there the charge 0 lies 1.71 eV higher.", "Counting from the valence-band top, the study from r²SCAN's energies, in HSE06's gap of 5.6 eV, has (+1/−1) at 3.73 eV. That puts (+1/−1) 1.88 eV below HSE06's conduction-band bottom.", "At a charge of +1, it has 1 O at 0.99 Å. At a charge of −1, it has 4 Ca at 1.95 to 2.01 Å and 4 O at 2.32 Å."]}, "run_times": {"this_property": ["Our DFT code, r²SCAN DFPT permittivity and Born charges with their ground state (8 atoms, 96 k-points, further k-points of its own for the field's response): 13 s on 4 vCPUs (AMD EPYC).", "Our DFT code, RPA@r²SCAN dielectric matrix at one q-point with its ground state (8 atoms, 9 k-points, 913 empty bands, 150 eV screening cutoff): 11 s on 16 vCPUs (AMD EPYC).", "Our DFT code, DD-RSH-CAM single point (8 atoms, 54 k-points): 13 s on 16 vCPUs (Intel Xeon).", "Our DFT code, DD-RSH-CAM's screened stand-in single point with band energies (8 atoms, 54 k-points, bands at 1 k-point): 15 s on 16 vCPUs (AMD EPYC).", "Our DFT code, r²SCAN single point (8 atoms, 96 k-points): 4 s on 4 vCPUs (AMD EPYC).", "Our DFT code, HSE06 single point with band energies (8 atoms, 54 k-points, bands at 1 k-point): 13 s on 16 vCPUs (AMD EPYC).", "Our DFT code, r²SCAN single point with band energies (8 atoms, 225 k-points, bands at 4 k-points): 6 s on 4 vCPUs (AMD EPYC).", "Our DFT code, r²SCAN DFPT Γ-point phonons, permittivity and Born charges with their ground state (8 atoms, 96 k-points, further k-points of its own for the field's response): 14 s on 16 vCPUs (AMD EPYC).", "pydefect, finite-size charge corrections, 14 runs: 2 to 3 s each on 4 vCPUs (AMD EPYC), summing to 35 s.", "Its runs, timed or not, include those on the perfect crystal, and the semilocal search for the defect's structures."]}}